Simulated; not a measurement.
{"formula": "Cs3Ge9(NH3)2", "space_group": "P2_1/c", "property": "orbital make-up of the electronic states", "method": {"name": "r²SCAN, with Löwdin's projections of the states", "program": "our DFT code", "known_error": "In our tests on 61 crystals, our DFT code and VASP agreed within 0.05 eV on a centre and 1 point on a share nine times in ten, but another choice of orbitals often changes a share by 10 to 60% of itself, and typically moves a centre by 0.1 eV, or by 0.3 for an early metal's d and 0.7 for a metal's p."}, "notes": ["Our DFT code projects the states on free atoms' orbitals, made orthogonal by Löwdin's method, and our own script averages over energy, so counts and shares are approximate.", "A shell's centre is the mean energy of the middle 80% of its filled states, over all its element's atoms, and its marks are the means around their 10% and 90% points. Its count includes its share of the bonds, so a formally empty shell has one too.", "What a shell has below the lowest energy that is counted, as in the 2s bands of N, O and F, is left out, so its count can be short.", "Energies are from the valence-band top, and states are counted down to −12 eV, or −17 for Cs 5p and Ge 4s. A shell may have gaps between its marks, so its centre is a mean and needn't be a level. Weight in a distant band can pull a mark far out, and the centre too.", "The shares of the highest filled and the lowest empty state are means over any states that are degenerate with them. Those within 0.3 eV can differ, since a flatter band nearby can outweigh that state.", "The rest of the states lies in shells that aren't named, such as most elements' outer s, or in no orbital, as between the atoms. Most metals' empty p shells aren't projected on, so their neighbours' counts and shares take in part of that weight.", "The empty d shell of Cs isn't projected on, so the other atoms' shares take in part of that weight.", "These states are calculated without spin–orbit coupling, which would split Cs 5p.", "The remaining notes are on the crystal's structure and ground state.", "The gap in r²SCAN is typically 20 to 30% too narrow, by our tests."], "structure": {"cell": {"a": 9.052, "b": 14.26, "c": 17.12, "beta": 118.3}, "sites": [["Cs", "4e", 0.1493, 0.4, 0.1077], ["Cs", "4e", 0.2554, 0.0297, 0.0133], ["Cs", "4e", 0.2806, 0.7304, 0.8427], ["Ge", "4e", 0.1446, 0.1267, 0.1954], ["Ge", "4e", 0.1561, 0.0721, 0.3421], ["Ge", "4e", 0.179, 0.2364, 0.8014], ["Ge", "4e", 0.2982, 0.2094, 0.4604], ["Ge", "4e", 0.3423, 0.643, 0.0998], ["Ge", "4e", 0.4046, 0.0273, 0.2976], ["Ge", "4e", 0.4302, 0.2138, 0.256], ["Ge", "4e", 0.474, 0.074, 0.4582], ["Ge", "4e", 0.4916, 0.205, 0.9043], ["N", "4e", 0.1074, 0.6299, 0.6038], ["N", "4e", 0.3187, 0.5392, 0.3246], ["H", "4e", 0.0306, 0.6777, 0.6107], ["H", "4e", 0.1605, 0.5911, 0.6605], ["H", "4e", 0.2021, 0.6679, 0.6031], ["H", "4e", 0.1908, 0.5414, 0.2912], ["H", "4e", 0.3575, 0.5628, 0.281], ["H", "4e", 0.3494, 0.4695, 0.3336]], "relaxed_in": "r²SCAN", "starting_structure": "a measured one from the Crystallography Open Database"}, "values": {"filled_shells": {"Cs 5p": {"electrons_per_atom": 6.0, "centre_eV": -9.21, "lower_mark_eV": -9.5, "upper_mark_eV": -8.9}, "Ge 4s": {"electrons_per_atom": 1.6, "centre_eV": -7.07, "lower_mark_eV": -11.2, "upper_mark_eV": -2.3}, "Ge 4p": {"electrons_per_atom": 2.6, "centre_eV": -2.25, "lower_mark_eV": -7.8, "upper_mark_eV": -0.6}, "N 2p": {"electrons_per_atom": 4.4, "centre_eV": -6.29, "lower_mark_eV": -8.4, "upper_mark_eV": -3.3}, "H 1s": {"electrons_per_atom": 0.5, "centre_eV": -8.1, "lower_mark_eV": -8.6, "upper_mark_eV": -7.3}}, "shares_within_0.3_eV_of_the_valence_band_top_percent": {"Ge 4p": 92, "Ge 4s": 3, "N 2p": 1, "H 1s": 1, "the rest": 4}, "shares_within_0.3_eV_of_the_conduction_band_bottom_percent": {"Ge 4p": 67, "Ge 4s": 18, "H 1s": 1, "N 2p": 1, "the rest": 13}, "shares_of_the_highest_filled_state_percent": {"Ge 4p": 91, "Ge 4s": 4, "N 2p": 1, "H 1s": 1, "the rest": 3}, "shares_of_the_lowest_empty_state_percent": {"Ge 4p": 66, "Ge 4s": 18, "H 1s": 1, "N 2p": 1, "the rest": 13}}, "ground_state": {"method": "r²SCAN", "program": "our DFT code", "energy_above_hull_meV_per_atom": 11, "magnetic_order": "none"}, "notes_on_the_results": {"notes": ["The highest energy at which Cs 5p holds most of the states is −8.85 eV, and the next band begins 0.60 eV above that."]}, "run_times": {"this_property": ["Our DFT code, r²SCAN single point with density of states (80 atoms, 3×3×3 k-mesh, 96-point k-mesh for the density of states): 12 min on 16 vCPUs (Intel Xeon)."]}}